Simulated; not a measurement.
{"material": "amorphous Al₈₅La₁₅ oxide", "family": "amorphous high-κ oxides", "design": {"base": "Al", "second": "La", "second_percent": 15, "third": null, "third_percent": 0, "fourth": null, "fourth_percent": 0, "nitrogen": 0}, "nominal_atomic_percent": {"Al": 34.0, "La": 6.0, "O": 60.0}, "method": "The learned potential PET-MAD-S 1.6 cooled 6 melts of about 100 atoms (starting temperature 3100 to 3700 K) at 68 to 81 K/ps, with its pressure corrected to DFT's, to 45% of their starting temperature, and then to 300 K in a few ps. r²SCAN+rVV10 then relaxed each glass's atoms and volume at 0 K. Springs kept the hot anions from pairing. So fast a quench leaves more disorder than a real glass has, and the composition may really crystallise or unmix. VASP then calculated the cells in r²SCAN+rVV10 at one k-point, without spin. A cell counts as relaxed if no force is over 0.15 eV/Å. A learned potential proposes how the ions follow a strain or a field, and directions in which it slides are pinned. That can leave one cell's modulus a fifth too high. The moduli are Voigt's averages, an upper bound. Neighbours are counted within 1.32 times the cation's usual distance to its three nearest anions, and their means are over the cations. The mean bond length averages each kind of bond's median. The formation energy is from the elements' crystals and molecules, whose runs had their own cutoff and k-meshes, with no correction. ε∞ and the Born charges are plain r²SCAN's. The spectrum is VASP's r²SCAN+U, with a U of 3 eV on La's 4f shell, in Dudarev's form. It is of independent electrons on a 2×2×2 mesh, with the empty bands raised by HSE06's shift from r²SCAN+U's levels. Tauc's line is fitted where α is 30,000 to 200,000 per cm, and no gap is given where it ends well below the cells' lowest transitions. The index is at 633 nm, from ε∞ in a finite field, with that spectrum's dispersion.", "check_against_measurements": {"summary": "Against measurements on dense films and bulk glasses of oxides and oxynitrides, this method's mean error, and its root-mean-square error in a change, were: density 1% low and 5% (45 cases); Young's modulus 18% low and 21% (29 cases); index 1% high and 3% (34 cases); dielectric constant κ 3% low and 37% (76 cases); Tauc gap 13% low and 23% (31 cases, and 1 with no value). Over amorphous materials of all sorts, they were 1% high and 2% for 50 bond lengths, and 1% high and 13% for 53 coordination numbers. No formation energy or thermal conductivity was compared. Those cases had no U on La, so the Tauc gap and the index with it haven't been compared with measurements.", "properties": {"density": {"bar": "met", "least_change_taken_as_resolved": "12%"}, "Young's modulus": {"bar": "missed, with an error in a change of 21% (23% among films), against a bar of 11% and 64% for predicting no change", "least_change_taken_as_resolved": "26%"}, "refractive index": {"bar": "missed, with an error in a change of 4.1% among films, against a bar of 3.5% and 19% for predicting no change", "least_change_taken_as_resolved": "7%"}, "dielectric constant κ": {"bar": "missed, with an error in a change of 37% (45% among films), against a bar of 15% and 90% for predicting no change", "least_change_taken_as_resolved": "57%"}, "Tauc gap": {"bar": "missed, with an error in a change of 23%, against a bar of 9% and 39% for predicting no change", "least_change_taken_as_resolved": "26%"}, "mean bond length": {"bar": "missed, with an error in a change of 2.7% among films, against a bar of 2% and 22% for predicting no change", "least_change_taken_as_resolved": "4%"}, "mean coordination number": {"bar": "missed, with an error in a change of 13% (15% among films), against a bar of 10% and 69% for predicting no change", "least_change_taken_as_resolved": "17%"}}}, "density_g_per_cm3": {"mean": 3.779, "standard_error": 0.029, "cells": 6}, "youngs_modulus_gpa": {"mean": 126.972, "standard_error": 3.037, "cells": 6}, "refractive_index": {"mean": 1.743, "standard_error": 0.007, "cells": 4}, "static_dielectric_constant": {"mean": 10.982, "standard_error": 0.283, "cells": 4}, "tauc_gap_ev": {"mean": 5.858, "standard_error": 0.033, "cells": 4}, "mean_coordination": {"mean": 4.842, "standard_error": 0.041, "cells": 6}, "mean_bond_length_angstrom": {"mean": 1.954, "standard_error": 0.006, "cells": 6}, "formation_energy_ev_per_atom": {"mean": -3.316, "standard_error": 0.004, "cells": 6}, "reuss_lower_bound_on_youngs_modulus_gpa": 117.819, "neighbours": {"Al": {"O": {"number": 4.422, "median_distance_angstrom": 1.793}}, "La": {"O": {"number": 7.222, "median_distance_angstrom": 2.512}}, "O": {"Al": {"number": 2.506, "median_distance_angstrom": 1.793}, "La": {"number": 0.722, "median_distance_angstrom": 2.512}}}, "spectrum": {"note": "Near and below the gap it includes the defect states that so fast a quench leaves.", "photon_energy_ev": [4.9, 5.4, 5.9, 6.4, 6.9, 7.4, 7.9, 8.4, 8.9], "epsilon_2": [0.0, 0.005, 0.048, 0.151, 0.382, 0.812, 1.314, 1.929, 2.398]}, "notes_on_the_results": {"remarks": ["HSE06's highest filled and lowest empty levels at Γ, which may be a defect's, lie 5.59, 5.32, 5.55, 5.25 eV apart in the cells. It puts the six levels on each side of the gap 1.17 eV further apart, on average, than r²SCAN+U does.", "Tauc's line is fitted to the cells' mean r²SCAN+U spectrum of independent electrons, raised by that much, where α is 30,000 to 200,000 cm⁻¹. α first reaches 10,000 cm⁻¹ at 6.05 eV and 100,000 cm⁻¹ at 7.15 eV.", "The cells' own indices are 1.735, 1.729, 1.746, 1.762, and those cells' mean density is 3.787 g/cm³."]}, "run_times": ["melt and quench on the learned potential PET-MAD-S 1.6 (with VASP's single points, to correct its pressure), 6 runs (100 atoms): 4,540 to 6,513 s each on 4 vCPUs (AMD EPYC).", "r²SCAN+rVV10 relaxation in VASP, 6 runs (100 atoms): 309 to 409 s each on 16 vCPUs (AMD EPYC).", "r²SCAN response to a field in VASP, 4 runs (100 atoms): 973 to 1,823 s each on 16 vCPUs (AMD EPYC, Intel Xeon).", "r²SCAN+rVV10 force constants in VASP, 4 runs (100 atoms): 557 to 978 s each on 16 vCPUs (AMD EPYC).", "r²SCAN+rVV10 elastic constants in VASP, 6 runs (100 atoms): 848 to 1,261 s each on 16 vCPUs (AMD EPYC).", "HSE06 levels in VASP, 4 runs (100 atoms): 138 to 303 s each on 16 vCPUs (AMD EPYC).", "r²SCAN+U levels in VASP, 4 runs (100 atoms): 118 to 173 s each on 4 vCPUs (AMD EPYC).", "r²SCAN+U optical spectrum in VASP, 4 runs (100 atoms): 410 to 778 s each on 16 vCPUs (AMD EPYC, Intel Xeon)."]}